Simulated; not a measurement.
{"formula": "MgIn2I6", "space_group": "R3", "property": "orbital make-up of the electronic states", "method": {"name": "r²SCAN+rVV10, with Löwdin's projections of the states", "program": "our DFT code", "known_error": "In our tests on 61 crystals, our DFT code and VASP agreed within 0.05 eV on a centre and 1 point on a share nine times in ten, but another choice of orbitals often changes a share by 10 to 60% of itself, and typically moves a centre by 0.1 eV, or by 0.3 for an early metal's d and 0.7 for a metal's p."}, "notes": ["Our DFT code projects the states on free atoms' orbitals, made orthogonal by Löwdin's method, and our own script averages over energy, so counts and shares are approximate.", "A shell's centre is the mean energy of the middle 80% of its filled states, over all its element's atoms, and its marks are the means around their 10% and 90% points. Its count includes its share of the bonds, so a formally empty shell has one too.", "Energies are from the valence-band top, and states are counted down to −17 eV. A shell may have gaps between its marks, so its centre is a mean and needn't be a level. Weight in a distant band can pull a mark far out, and the centre too.", "The shares of the highest filled and the lowest empty state are means over any states that are degenerate with them. Those within 0.3 eV can differ, since a flatter band nearby can outweigh that state.", "The rest of the states lies in shells that aren't named, such as most elements' outer s, or in no orbital, as between the atoms. Most metals' empty p shells aren't projected on, so their neighbours' counts and shares take in part of that weight.", "These states are calculated without spin–orbit coupling, which would split I 5p and In 5p.", "The remaining notes are on the crystal's structure and ground state.", "The gap of a halide in r²SCAN+rVV10 is typically 25 to 35% too narrow, by our tests."], "structure": {"cell": {"a": 7.431, "c": 22.607}, "sites": [["Mg", "3a", 0, 0, 0], ["In", "3a", 0, 0, 0.3332], ["In", "3a", 0, 0, 0.5103], ["I", "9b", 0.0019, 0.3388, 0.7374], ["I", "9b", 0.0019, 0.6259, 0.5886]], "relaxed_in": "r²SCAN+rVV10", "starting_structure": "a calculated one from the Alexandria database"}, "values": {"filled_shells": {"In 5s": {"electrons_per_atom": 1.5, "centre_eV": -3.79, "lower_mark_eV": -7.7, "upper_mark_eV": -0.1}, "In 5p": {"electrons_per_atom": 1.3, "centre_eV": null, "lower_mark_eV": null, "upper_mark_eV": -1.9}, "I 5p": {"electrons_per_atom": 5.3, "centre_eV": -2.18, "lower_mark_eV": -4.1, "upper_mark_eV": -1.1}}, "shares_within_0.3_eV_of_the_valence_band_top_percent": {"I 5p": 59, "In 5s": 37, "In 5p": 1, "the rest": 3}, "shares_within_0.3_eV_of_the_conduction_band_bottom_percent": {"I 5p": 48, "In 5s": 42, "In 5p": 4, "the rest": 7}, "shares_of_the_highest_filled_state_percent": {"I 5p": 60, "In 5s": 37, "In 5p": 1, "the rest": 2}, "shares_of_the_lowest_empty_state_percent": {"In 5s": 46, "I 5p": 45, "In 5p": 3, "the rest": 6}}, "ground_state": {"method": "r²SCAN+rVV10", "program": "our DFT code", "energy_above_hull_meV_per_atom": 51, "magnetic_order": "none"}, "notes_on_the_results": {"notes": ["Part of In 5p lies far down, among the s bands, which pull its lower mark down to −12.5 eV, and can pull its centre too, which comes out at −5.29 eV, so neither is given as a value."]}, "run_times": {"this_property": ["Our DFT code, r²SCAN+rVV10 single point with density of states (9 atoms, 4×4×4 k-mesh, 9×9×9 k-mesh for the density of states): 90 s on 16 vCPUs (Intel Xeon)."]}}